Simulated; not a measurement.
{"material": "amorphous SiO₂/largely crystalline HfO₂ with an oxide layer of 75% Mg and 25% Zr", "family": "dipole layers between amorphous silica and largely crystalline hafnia", "design": {"dopant": "Zr", "codopant": "Mg", "share": 75}, "added_cations_1e14_per_cm2": {"Mg": 5.44, "Zr": 1.81}, "method": "Learned potentials made this structure. NEP89 quenched the two films, and PET-MAD relaxed them, and then, with every mass set to 25 u, melted the middle of the stack at 5000 K, held it at 3200 K for 4.5 ps, cooled it to 1400 K in 9 ps and then to 100 K, and relaxed it. r²SCAN at 500 eV (PAW, Γ point, dipole correction) then relaxed it for up to 12 steps, towards 0.12 eV/Å. Atoms tagged 0 stayed where the potentials put them, and those tagged 2 moved as one body. The undoped stacks' and crystalline oxides' values were calculated beforehand in the DFT code, with the same PAW files. A threshold shift is the vacuum step of a blank, which is the same stack with a layer of HfO₂, less this stack's.", "check_against_measurements": "This method missed its check: for six elements, differences between mean shifts were 0.32 V off, where 0.25 was allowed and predicting no change gives 0.44. That supports a large change's direction, and not its size. The other quantities are unchecked. No measured shift was compared for Zr.", "limits": "There is no silicon channel, gate metal or fixed charge, and the layer was put at the interface by hand. The potentials have no explicit long-range electrostatics. PET-MAD's energies favour large dipoles more than r²SCAN's do, so it probably exaggerates differences between layers. The slab's free faces can set its gap. The melt's height is fixed by an assumed volume for each oxide, which the added thickness mostly repeats.", "note": "This is one small glass. Its step scatters from glass to glass by 0.6 to 1.2 V, depending on the layer, so only the mean of many is a prediction. A state's shares are as the DFT code divides it among the atoms, and another division would give other shares.", "zero_of_the_shifts": "The blank only adds HfO₂ to HfO₂, which should shift nothing, yet its vacuum step lies 0.26 ± 0.05 V from that of the stack with no layer, for an unknown cause. So the zero of these shifts is unsure by about that much, and those from the blank were mostly more negative than the measured ones. This layer's mean shift is negative from the blank and positive from the stack with no layer, so the calculation doesn't show which way it moves a threshold.", "threshold_shift_of_all_cells_V": {"mean": -0.155, "standard_error": 0.074, "cells": 128, "mean_from_the_stack_with_no_layer": 0.11}, "r2SCAN": {"vacuum_step_hafnia_less_silica_eV": -2.356, "slab_gap_eV": 3.171, "highest_filled_state_shares": {"O": 0.95, "Si": 0.04, "Hf": 0.0, "Mg": 0.02, "Zr": 0.0}, "lowest_empty_state_shares": {"O": 0.4, "Si": 0.0, "Hf": 0.59, "Mg": 0.0, "Zr": 0.0}, "threshold_shift_V": 0.863, "largest_force_left_eV_per_angstrom": 0.082, "dopants": {"Mg": {"effective_coordination_number": 4.3, "oxygen_bond_angstrom": 2.023, "share_of_its_oxygens_on_Si": 0.52, "share_of_its_oxygens_on_Hf": 0.64}, "Zr": {"effective_coordination_number": 5.4, "oxygen_bond_angstrom": 2.079, "share_of_its_oxygens_on_Si": 0.73, "share_of_its_oxygens_on_Hf": 0.27}}, "Si_O_Si_bridges": 38, "oxygens_on_one_Si": 20, "O_O_bonds": 0}, "HSE06_on_that_structure": {"vacuum_step_hafnia_less_silica_eV": -2.52, "slab_gap_eV": 4.242}, "structure_from_the_learned_potentials": {"cell_angstrom": [10.5, 10.5, 28.0], "elements": "O Si Si O O Si Si O O Si O O Si O O O O O Si O O O O O O O O O Si O O Si O O O Si Si O O O Si O O O Si O O Si O O Si Si Si O Si O O O O Si O O Si Si Si O Si Si O O O O Hf Hf O Hf Hf O O O Hf Hf O O O O O O O O O O Hf O O O Hf Hf Hf O O O O O O Hf O Hf O O O O O O O O O Hf Hf Hf O O O Hf O O O Hf O O Hf Hf Hf O O Hf O O Hf O O Hf O Hf O O O O Mg Mg O O Zr Mg Mg Zr Mg O O O Mg O", "tags": "100010111110100100110000101010101110111100001000010111000110101000100110121112112212122212122221121221112221121211222221211111121211212222111122111111111111111111", "positions_angstrom": [[10.295, 0.07, 9.96], [2.773, 7.508, 6.0], [5.548, 6.995, 6.804], [3.584, 1.217, 7.745], [2.223, 1.969, 9.831], [3.217, 6.475, 8.51], [10.364, 4.947, 10.462], [1.814, 10.227, 11.863], [3.816, 10.464, 10.134], [3.427, 10.116, 11.658], [7.588, 2.64, 9.154], [2.497, 7.604, 7.599], [1.64, 2.72, 11.128], [8.548, 8.969, 5.842], [0.393, 4.509, 6.578], [0.303, 2.032, 11.766], [6.854, 7.806, 7.316], [10.115, 5.268, 8.941], [3.646, 1.367, 9.328], [6.723, 9.069, 12.738], [9.142, 8.653, 8.412], [6.147, 5.694, 6.042], [2.276, 0.732, 5.612], [8.913, 0.657, 7.379], [1.275, 4.219, 10.679], [10.33, 0.14, 5.234], [9.206, 3.937, 11.125], [8.212, 4.478, 7.286], [0.502, 9.65, 11.133], [4.796, 1.503, 5.462], [10.218, 6.18, 11.483], [2.027, 4.667, 6.532], [3.116, 6.614, 10.08], [8.231, 1.431, 12.285], [4.894, 2.272, 9.78], [0.05, 9.358, 8.832], [6.088, 3.273, 9.35], [3.933, 8.696, 12.164], [4.841, 7.338, 14.014], [6.568, 5.862, 15.32], [6.69, 4.342, 6.743], [7.545, 0.778, 5.118], [4.416, 7.71, 5.847], [2.776, 3.269, 6.122], [7.572, 9.86, 15.485], [5.593, 3.934, 7.885], [2.401, 5.958, 5.564], [9.656, 5.201, 7.394], [9.346, 6.672, 6.783], [9.861, 9.27, 12.255], [8.824, 0.057, 5.847], [6.077, 4.477, 12.306], [9.809, 8.66, 13.8], [0.832, 8.482, 10.007], [1.202, 10.078, 5.94], [2.55, 5.073, 8.02], [4.798, 6.534, 8.164], [0.769, 8.446, 14.395], [6.167, 4.215, 10.702], [6.364, 1.635, 5.875], [5.954, 3.162, 13.364], [6.475, 1.238, 7.458], [9.318, 2.583, 12.101], [3.366, 1.736, 6.229], [7.773, 1.135, 8.441], [0.888, 9.844, 7.53], [1.769, 4.958, 15.258], [8.456, 7.984, 7.108], [6.737, 3.186, 5.63], [2.738, 2.767, 12.28], [7.537, 0.101, 9.615], [1.851, 8.677, 5.346], [6.738, 6.006, 17.3], [4.666, 2.326, 22.456], [6.596, 0.573, 15.0], [8.056, 3.417, 18.776], [1.291, 8.799, 18.749], [2.915, 1.178, 22.88], [3.475, 2.41, 18.226], [8.53, 7.092, 17.781], [2.913, 10.243, 21.352], [6.419, 10.242, 21.351], [3.082, 4.1, 14.73], [4.666, 3.579, 20.874], [9.001, 9.733, 14.718], [6.418, 8.869, 22.821], [9.916, 8.868, 22.832], [8.177, 8.831, 20.869], [6.32, 2.599, 18.256], [2.914, 6.43, 22.881], [6.475, 10.066, 19.273], [4.666, 0.854, 21.065], [9.914, 4.988, 21.357], [8.166, 6.107, 21.061], [6.417, 1.177, 22.879], [2.817, 10.097, 19.264], [7.991, 8.769, 18.749], [4.666, 7.576, 22.453], [4.625, 3.914, 18.676], [1.158, 8.83, 20.869], [8.168, 3.581, 20.872], [9.896, 9.638, 19.034], [6.137, 7.708, 18.288], [6.492, 4.966, 19.186], [1.165, 0.858, 21.064], [2.913, 4.99, 21.359], [4.665, 6.104, 21.066], [10.057, 5.677, 17.516], [3.475, 9.402, 15.255], [6.418, 3.618, 22.827], [2.939, 4.804, 19.286], [8.168, 0.857, 21.061], [1.249, 9.923, 16.98], [9.983, 4.712, 19.19], [1.165, 3.579, 20.877], [2.912, 8.87, 22.821], [6.416, 6.429, 22.88], [8.168, 2.324, 22.454], [6.416, 4.991, 21.356], [4.606, 5.626, 14.903], [4.667, 8.829, 20.869], [4.689, 10.46, 17.417], [3.073, 8.023, 17.833], [2.893, 0.912, 17.055], [8.311, 4.616, 17.13], [3.434, 1.612, 15.335], [1.104, 1.903, 17.562], [8.168, 7.576, 22.452], [0.656, 7.354, 17.484], [9.912, 3.616, 22.83], [9.95, 0.877, 17.209], [3.996, 2.437, 13.68], [1.162, 7.578, 22.453], [9.023, 1.729, 15.819], [9.913, 6.425, 22.881], [9.916, 10.238, 21.354], [9.916, 1.173, 22.882], [1.164, 6.105, 21.065], [4.595, 8.984, 18.702], [1.086, 4.602, 16.694], [4.654, 5.185, 12.723], [2.084, 8.267, 15.871], [2.916, 3.619, 22.832], [1.165, 2.324, 22.459], [7.974, 10.059, 17.099], [4.86, 5.095, 17.002], [9.127, 3.39, 13.524], [7.288, 5.491, 12.721], [3.887, 6.81, 11.749], [6.396, 0.814, 17.661], [9.062, 1.784, 18.692], [8.967, 7.269, 13.861], [5.118, 9.371, 13.924], [7.724, 10.218, 11.452], [6.97, 7.247, 13.83], [9.39, 5.39, 13.094], [1.586, 3.406, 18.761], [0.585, 5.225, 14.218], [6.643, 8.565, 15.373], [4.234, 0.56, 12.782], [7.81, 2.045, 14.28], [2.678, 6.356, 15.437]]}, "structure_after_r2SCAN": {"cell_angstrom": [10.5, 10.5, 28.0], "elements": "O Si Si O O Si Si O O Si O O Si O O O O O Si O O O O O O O O O Si O O Si O O O Si Si O O O Si O O O Si O O Si O O Si Si Si O Si O O O O Si O O Si Si Si O Si Si O O O O Hf Hf O Hf Hf O O O Hf Hf O O O O O O O O O O Hf O O O Hf Hf Hf O O O O O O Hf O Hf O O O O O O O O O Hf Hf Hf O O O Hf O O O Hf O O Hf Hf Hf O O Hf O O Hf O O Hf O Hf O O O O Mg Mg O O Zr Mg Mg Zr Mg O O O Mg O", "tags": "100010111110100100110000101010101110111100001000010111000110101000100110121112112212122212122221121221112221121211222221211111121211212222111122111111111111111111", "positions_angstrom": [[10.328, 0.063, 9.981], [2.773, 7.508, 6.0], [5.548, 6.995, 6.804], [3.584, 1.217, 7.745], [2.314, 1.954, 9.866], [3.217, 6.475, 8.51], [10.456, 4.972, 10.437], [1.942, 10.211, 11.808], [3.914, 10.454, 10.03], [3.547, 10.17, 11.56], [7.626, 2.645, 9.128], [2.497, 7.604, 7.599], [1.752, 2.786, 11.11], [8.548, 8.969, 5.842], [0.393, 4.509, 6.578], [0.463, 2.064, 11.791], [6.854, 7.806, 7.316], [10.115, 5.268, 8.941], [3.724, 1.389, 9.306], [7.029, 9.07, 12.718], [9.142, 8.653, 8.412], [6.147, 5.694, 6.042], [2.276, 0.732, 5.612], [8.913, 0.657, 7.379], [1.37, 4.249, 10.591], [10.33, 0.14, 5.234], [9.335, 3.937, 11.1], [8.212, 4.478, 7.286], [0.621, 9.638, 11.099], [4.796, 1.503, 5.462], [10.337, 6.203, 11.466], [2.027, 4.667, 6.532], [3.138, 6.617, 10.086], [8.394, 1.45, 12.241], [4.952, 2.299, 9.795], [0.05, 9.358, 8.832], [6.137, 3.292, 9.33], [4.138, 8.772, 12.031], [5.137, 7.45, 13.803], [6.768, 5.889, 15.117], [6.69, 4.342, 6.743], [7.545, 0.778, 5.118], [4.416, 7.71, 5.847], [2.776, 3.269, 6.122], [7.752, 9.89, 15.438], [5.593, 3.934, 7.885], [2.401, 5.958, 5.564], [9.656, 5.201, 7.394], [9.346, 6.672, 6.783], [10.006, 9.274, 12.246], [8.824, 0.057, 5.847], [6.251, 4.52, 12.244], [10.008, 8.718, 13.806], [0.885, 8.478, 9.963], [1.202, 10.078, 5.94], [2.55, 5.073, 8.02], [4.798, 6.534, 8.164], [0.988, 8.6, 14.372], [6.268, 4.269, 10.643], [6.364, 1.635, 5.875], [6.145, 3.186, 13.28], [6.475, 1.238, 7.458], [9.472, 2.608, 12.082], [3.366, 1.736, 6.229], [7.773, 1.135, 8.441], [0.888, 9.844, 7.53], [1.99, 5.207, 15.186], [8.456, 7.984, 7.108], [6.737, 3.186, 5.63], [2.853, 2.946, 12.25], [7.56, 0.107, 9.616], [1.851, 8.677, 5.346], [6.985, 6.663, 16.968], [4.875, 2.939, 22.297], [6.724, 0.465, 14.77], [8.194, 4.028, 18.602], [1.497, 9.351, 18.591], [3.124, 1.791, 22.721], [3.636, 3.125, 17.908], [8.779, 7.616, 17.682], [3.122, 10.857, 21.194], [6.627, 10.855, 21.192], [3.307, 4.292, 14.764], [4.874, 4.192, 20.716], [9.196, 9.807, 14.701], [6.626, 9.482, 22.662], [10.125, 9.481, 22.674], [8.385, 9.444, 20.711], [6.46, 3.201, 18.061], [3.122, 7.043, 22.723], [6.694, 10.651, 19.139], [4.874, 1.468, 20.906], [10.122, 5.602, 21.198], [8.374, 6.72, 20.903], [6.625, 1.79, 22.72], [3.02, 10.715, 19.078], [8.162, 9.244, 18.661], [4.874, 8.19, 22.294], [4.836, 4.572, 18.511], [1.366, 9.444, 20.711], [8.377, 4.194, 20.714], [10.097, 10.215, 18.858], [6.352, 8.261, 18.218], [6.717, 5.572, 19.017], [1.373, 1.471, 20.905], [3.121, 5.603, 21.201], [4.873, 6.717, 20.908], [10.262, 6.188, 17.366], [3.903, 9.427, 15.151], [6.626, 4.232, 22.668], [3.139, 5.414, 19.147], [8.376, 1.471, 20.902], [1.499, 10.371, 16.799], [10.165, 5.272, 19.046], [1.373, 4.193, 20.718], [3.12, 9.483, 22.662], [6.624, 7.042, 22.721], [8.376, 2.938, 22.296], [6.624, 5.604, 21.198], [4.803, 5.836, 14.805], [4.875, 9.442, 20.711], [4.924, 11.053, 17.282], [3.294, 8.539, 17.784], [3.048, 1.436, 17.056], [8.524, 5.184, 16.948], [3.442, 1.716, 15.166], [1.207, 2.355, 17.518], [8.376, 8.19, 22.294], [0.915, 7.819, 17.416], [10.12, 4.23, 22.672], [10.059, 1.312, 17.115], [4.124, 2.577, 13.596], [1.371, 8.191, 22.295], [8.943, 2.004, 15.753], [10.121, 7.038, 22.723], [10.124, 10.852, 21.196], [10.124, 1.787, 22.723], [1.372, 6.718, 20.907], [4.836, 9.564, 18.551], [1.301, 5.015, 16.656], [4.824, 5.21, 12.673], [2.358, 8.562, 15.816], [3.124, 4.232, 22.673], [1.373, 2.937, 22.3], [8.113, 10.392, 16.976], [5.052, 5.819, 16.911], [9.276, 3.426, 13.494], [7.473, 5.539, 12.597], [4.08, 6.854, 11.668], [6.712, 1.376, 17.518], [9.062, 2.295, 18.472], [9.205, 7.298, 13.907], [5.324, 9.496, 13.702], [8.001, 10.213, 11.403], [7.198, 7.294, 13.678], [9.553, 5.41, 13.082], [1.794, 4.013, 18.534], [0.807, 5.281, 14.122], [7.018, 8.447, 15.523], [4.341, 0.662, 12.652], [7.841, 2.109, 14.133], [2.848, 6.634, 15.265]]}, "run_times": ["melt and quench of 2 cells with the learned potential PET-MAD, 64 runs (162 atoms): 2,016 to 4,498 s each on 4 vCPUs (AMD EPYC, Intel Xeon).", "r²SCAN relaxation, 128 runs (162 atoms): 100 to 1,011 s each on 16 vCPUs (AMD EPYC, Intel Xeon).", "HSE06 single point, 4 runs (162 atoms): 415 to 846 s each on 16 vCPUs (AMD EPYC, Intel Xeon)."]}